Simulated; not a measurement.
{"formula": "CeO2", "space_group": "Fm-3m", "property": "the electronic and static permittivities, Born charges and optical vibrations at Γ", "method": {"name": "the dielectric response, starting from the crystal as relaxed in r²SCAN+rVV10", "program": "our DFT code", "run_in": "r²SCAN+rVV10", "as_run": ["Our DFT code calculated the response to a field by perturbation theory in r²SCAN, and the vibrations at Γ from displacements in r²SCAN+rVV10, for the relaxed crystal."], "by_quantity": ["birefringence: r²SCAN, of the electrons alone, at long wavelengths; in size", "electronic permittivity: r²SCAN", "refractive index: r²SCAN, of the electrons alone, at long wavelengths"], "in_general": "Perturbation theory gives the electronic permittivity and, except in most magnets, the Born charges. Where it can't take the ground state's functional, another stands in. Harmonic vibrations give the ions' part. Against measurements, r²SCAN's electronic permittivity was typically 5% off (HSE06's 2%), at worst 31% high or 66% low, and the top frequency 3%. Across 120 crystals, r²SCAN's static permittivity was typically 4% off below 20, and 21% above. Our DFT code gives the electrons' response and force constants. A repeat uses VASP. Our own scripts take slopes where runs give only forces or Berry phases, impose symmetry and sum rules, find the modes, and apply Gonze and Lee's formulas."}, "notes": ["Our DFT code calculated the response to a field by perturbation theory in r²SCAN, and the vibrations at Γ from displacements in r²SCAN+rVV10, for the relaxed crystal."], "structure": {"cell": {"a": 5.422}, "sites": [["Ce", "4a", 0, 0, 0], ["O", "8c", 0.25, 0.25, 0.25]], "relaxed_in": "r²SCAN+rVV10", "starting_structure": "a measured one from the Crystallography Open Database"}, "values": {"electronic_permittivity": "6.9 (in r²SCAN)", "static_permittivity": 27.3, "refractive_index": "2.628 (in r²SCAN)", "birefringence": "0 (in r²SCAN)", "lowest_optical_vibration_at_Γ_in_cm⁻¹": 276, "highest_vibration_at_Γ_without_the_longitudinal_shift_in_cm⁻¹": 442, "highest_vibration_at_Γ_with_the_longitudinal_shift_in_cm⁻¹": 550}, "notes_on_the_results": {"notes": ["Electronic permittivity ε∞, with the ions held: 6.90. Well below the gap and above the vibrations, the mean gives a refractive index of 2.628.", "Born charges in e, as means over directions: Ce +5.73, O −2.87.", "Static permittivity, with the ions free and the cell held: 27.3. The ions' part comes from the vibration at 276 cm⁻¹, whose kinetic energy is 81% O and 19% Ce.", "Optical vibrations at Γ, without the longitudinal shift, in cm⁻¹: 276* (×3), 442 (×3). Those marked * are infrared-active. The lowest one's kinetic energy is 81% O and 19% Ce, and the highest one's 100% O. With the field that a long polar wave brings, the highest frequency in any direction is 550 cm⁻¹, and that vibration's kinetic energy is 81% O and 19% Ce."]}, "run_times": {"this_calculation": ["Our DFT code, r²SCAN+rVV10 finite-difference Γ-point phonons with their ground state (3 atoms, 7×7×7 k-mesh): 17 s on 4 vCPUs (Intel Xeon).", "Our DFT code, r²SCAN DFPT permittivity and Born charges with their ground state (3 atoms, 7×7×7 k-mesh, 8×8×8 k-mesh for the field's response in a reduced basis): 48 s on 4 vCPUs (Intel Xeon).", "Together these used 4.3 vCPU-minutes."]}}